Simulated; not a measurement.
{"formula": "Er2Mo2C3", "space_group": "C2/m", "property": "optical response and colour of a metal", "method": {"name": "r²SCAN", "program": "our DFT code", "known_error": "In our tests on 21 metals, its reflectance near 633 nm missed the measured one by 4 percentage points in the median, but by 19 to 28 in copper, TiN and AuAl₂, and in an earlier test by 38 in VN."}, "notes": ["The spectrum is that of independent particles, without local fields or spin–orbit coupling. The free electrons' damping isn't calculated, but taken as 0.1 eV. The transitions between bands are smeared by 0.1 eV, and their lifetimes, which would smooth peaks and dips, are left out.", "A reflectance is a flat surface's at normal incidence, and the colour is that of its mirror reflection in daylight. They and ε are means over polarisations. The film is free-standing and has that mean ε, and the sunlight is AM1.5G. The sphere is far smaller than the wavelength, and a value for a range is a mean over photon energy.", "The 4f electrons of Er are held in the core, so every transition from or to them is missing.", "The lowest plasmon is taken as the first energy at which ε₁ rises through zero with an ε₂ under 2, or under 5 if that zero is sharp. The strongest peak of energy loss can lie far higher. Over 8 eV ε₁ often grazes zero, so the plasmon can be many eV wide, and another zero could have counted. Its energy hasn't been tested against measurement.", "The remaining notes are on the crystal's structure and ground state.", "Er is calculated as trivalent, with its 4f electrons held in the core, so their moment and levels are left out. Its PAW file is pslibrary's, regenerated with an added f projector that was set by agreement with VASP."], "values": {"unscreened_plasma_energy_of_free_electrons_eV": 2.67, "least_unscreened_plasma_energy_over_polarisations_eV": 2.06, "polarisation_of_plasmon_and_onset": "in the direction in which the crystal conducts best", "lowest_plasmon_eV": 17.66, "interband_onset_eV": null, "reflectance_percent": {"450 nm": 42, "550 nm": 43, "633 nm": 44, "650 nm": 45}, "permittivity_at_633_nm": {"ε1": 4.3, "ε2": 14}, "interband_ε2": {"0.5 eV": 34, "0.75 eV": 34, "1 eV": 25, "1.25 eV": 24, "1.5 eV": 18, "2 eV": 14, "3 eV": 13, "5 eV": 8.7}, "colour_CIELAB": {"L*": 71, "a*": 1, "b*": 1, "C*": 1}, "sunlight_absorbed_by_an_opaque_piece_percent": 51, "daylight_through_a_10_nm_film_percent": 32, "width_of_hyperbolic_range_eV": 0.0, "absorption_of_a_small_sphere_in_water_um2_per_um3": {"400 to 700 nm": 14, "700 to 1350 nm": 6.2}, "mean_interband_ε2_from_800_to_2500_nm": 27}, "structure": {"cell": {"a": 11.245, "b": 3.363, "c": 5.64, "beta": 108.21}, "sites": [["Er", "4i", 0.3856, 0, 0.6805], ["Mo", "4i", 0.1494, 0, 0.8725], ["C", "2a", 0, 0, 0], ["C", "4i", 0.2713, 0, 0.244]], "relaxed_in": "r²SCAN", "starting_structure": "a calculated one from the Materials Project"}, "ground_state": {"method": "r²SCAN", "program": "our DFT code", "energy_above_hull_meV_per_atom": 34, "magnetic_order_without_4f_moments": "none"}, "notes_on_the_results": {"notes": ["The free electrons' plasma energy is 2.67 eV (3.2 at 33° from c, 2.6 along b and 2.1 at 51° from a). The plasmon is given for light polarised in the direction in which the crystal conducts best. That polarisation's ε₁ first rises through zero at 1.35 eV, but with an ε₂ of 17 that is too damped to count as a plasmon. The lowest zero that is sharp, or has little loss, is the plasmon at 17.66 eV.", "For light polarised in the direction in which the crystal conducts best, the ε₂ of the transitions between bands is already over 1 at 0.3 eV, the lowest energy that is looked at, so no onset is given. A clear window, in which it stays under 1 just above the plasmon, is looked for only where the plasmon lies under 5 eV.", "At 633 nm, by axis, ε is −0.72 + 14i at 44° from c, 5.6 + 15i along b and 7.9 + 12i at 26° from a. Depending on the polarisation, the reflectance runs from 40 to 49%, a contrast of 9 points.", "The absorption of a small sphere of it in water has no strong, clear peak between 0.5 and 5 eV, but rises to 37 μm² per μm³ by 5 eV. The sphere's plasmon needs ε₁ near −3.5 and a small ε₂.", "From 5.24 eV to 7.92 eV, ε₁ is negative for one polarisation and positive for another, and that is the widest of several such stretches. But to count as hyperbolic it has to be larger in size than ε₂ in both, and no such range is 0.05 eV wide. Within that stretch it comes nearest at 6.44 eV, where ε is −2.3 + 8.7i at 7° from a and 2.6 + 9.7i nearly perpendicular to the ab plane.", "The remaining notes are on the crystal's structure and ground state.", "The crystal lies 34 meV per atom above another structure of this formula, a measured one (COD 1521829) in space group C2/m too but with its atoms arranged differently."]}, "run_times": {"this_property": ["Our DFT code, r²SCAN single point with independent-particle optics (7 atoms, 648 k-points, 52 empty bands, k·p interpolation between the k-points): 30 min on 4 vCPUs (AMD EPYC)."]}}